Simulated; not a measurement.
{"formula": "Rb2PuZrSe4", "space_group": "P2/m", "property": "relaxed structure and formation energy", "method": {"name": "r²SCAN+rVV10", "program": "dft", "known_error": "On compounds of Pa to Cm in our tests, with or without rVV10, it missed over 50 measured formation enthalpies by 0.07 to 0.08 eV per atom and 147 volumes by 2.2% on average."}, "notes": ["A learned potential took the relaxation's first steps, and DFT finished it. No distortion of lower symmetry was looked for, except any that an order of spins or orbitals brings, so the crystal may be unstable against one.", "The values with spin–orbit coupling rest on a further run, with no atom moved and the spins started along c. All the others leave it out. With Pa to Cm we haven't tested the coupling's effect on the formation energy against measurement, and it can differ much between functionals and between programs.", "The hull is built from a list of measured and predicted phases of these elements, in the same method. Most of those were relaxed by a learned potential and then loosely by DFT, which in a few left the potential's cell as it was.", "In our tests the cohesive energies of 22 transition metals missed by 0.4 eV per atom on average, and a compound carries its elements' errors in proportion.", "In our tests the cohesive energies of Th to Cm missed by up to 1 eV per atom.", "The density takes Pu's mass number as 244.", "The states at the Fermi level are averaged over about 0.1 eV.", "A label such as Rb1 counts that element's sites, in the structure's order.", "The formation energy is relative to bcc Rb, distorted δ-Pu (not its usual form, antiferromagnetic in r²SCAN+rVV10, unlike the real metal), ω-Zr (lower in r²SCAN+rVV10 than its usual form) and trigonal Se.", "Our list of phases has no other structure of this formula, so none was compared.", "A partly filled 5f shell has several states in r²SCAN, and a calculation can end in one that is up to 0.1 eV per atom above the lowest, with another gap and another ranking of the magnetic orders. In our tests, r²SCAN's volumes for metals with moments on plutonium ran from 6% too small to 10% too large.", "The moments on plutonium are the spins alone, without the orbital moment, which opposes the spin and is usually as large or larger. The real moments on plutonium, and their order, may be quite different, and in many such metals they vanish. With five 5f electrons plutonium's real moment is about 1 μB at most, and with six it is zero, so a larger spin here doesn't mean a larger real moment.", "Plutonium has no stable isotope, so this crystal is radioactive.", "DFT can miss strong correlation in the 5f bands of plutonium, so the real states at the Fermi level may be quite different.", "r²SCAN+rVV10 can give a metal moments that are too large, or that the real one lacks, and can choose the wrong order."], "caution": "Some of these results are doubtful; see the notes after them.", "values": {"formation_energy_eV_per_atom": -1.676, "energy_above_hull_meV_per_atom": 28, "cohesive_energy_eV_per_atom": 4.44, "band_gap_eV": 0.0, "states_at_fermi_level_per_eV_per_atom": 0.43, "unenhanced_sommerfeld_coefficient_mJ_per_K2_per_mol_of_atoms": 1.02, "density_g_per_cm3": 5.83, "volume_Å3_per_atom": 29.25, "magnetic_order": "antiferromagnetic", "kind_of_order_is_decided_in_this_method": false, "net_moment_μB_per_formula_unit": 0.0, "formation_energy_with_spin_orbit_eV_per_atom": -1.661, "band_gap_with_spin_orbit_eV": 0.0, "states_at_fermi_level_with_spin_orbit_per_eV_per_atom": 0.42, "dimensions_of_bonding": 3, "is_polar": false, "nearest_neighbours_Å": {"Zr–Se": 2.76, "Pu–Se": 2.92, "Rb–Se": 3.32}, "neighbours": {"Rb1": "6 Se (4 at 3.44 and 2 at 3.46 Å) [RbSe₆ octahedron, angles 73 to 107°]", "Rb2": "6 Se at 3.32 Å", "Pu": "6 Se (4 at 2.92 and 2 at 2.94 Å) [PuSe₆ octahedron, angles 84 to 96°]", "Zr": "6 Se (2 at 2.76 and 4 at 2.78 Å) [ZrSe₆ octahedron, angles 85 to 95°]", "Se1": "1 Zr at 2.76 Å, 2 Pu at 2.92 Å and 3 Rb (2 at 3.32 and 1 at 3.46 Å)", "Se2": "2 Zr at 2.78 Å, 1 Pu at 2.94 Å and 3 Rb (1 at 3.32 and 2 at 3.44 Å)"}, "lowest_mixture_of_other_formulas": [{"formula": "RbPuSe2", "space_group": "R-3m", "share_of_atoms": 0.5, "formation_energy_eV_per_atom": -1.82, "structure_is_by_analogy": true}, {"formula": "Rb2ZrSe3", "space_group": "Cmcm", "share_of_atoms": 0.375, "formation_energy_eV_per_atom": -1.586, "structure_is_by_analogy": true}, {"formula": "ZrSe", "space_group": "P-6m2", "share_of_atoms": 0.125, "formation_energy_eV_per_atom": -1.592, "structure_is_from": "the Materials Project"}], "energy_above_that_mixture_meV_per_atom": 28}, "structure": {"cell": {"a": 7.212, "b": 4.107, "c": 8.245, "beta": 106.59}, "sites": [["Rb", "1a", 0, 0, 0], ["Rb", "1e", 0.5, 0.5, 0], ["Pu", "1f", 0, 0.5, 0.5], ["Zr", "1g", 0.5, 0, 0.5], ["Se", "2m", 0.2516, 0, 0.6994], ["Se", "2n", 0.2852, 0.5, 0.3063]], "relaxed_in": "r²SCAN+rVV10", "before_relaxation": {"source": "a calculated one from the Alexandria database", "space_group": "P2/m", "cell": {"a": 7.198, "b": 4.137, "c": 8.361, "beta": 106.46}, "sites": [["Rb", "1a", 0, 0, 0], ["Rb", "1e", 0.5, 0.5, 0], ["Pu", "1f", 0, 0.5, 0.5], ["Zr", "1g", 0.5, 0, 0.5], ["Se", "2m", 0.2485, 0, 0.6964], ["Se", "2n", 0.2836, 0.5, 0.3075]]}}, "notes_on_the_results": {"notes": ["Through its 6 Se, Pu shares edges with 2 Pu and 4 Zr. Through its 6 Se, Zr shares edges with 4 Pu and 2 Zr. That count leaves out Rb.", "The magnetic order is undecided, since the lowest states are too close to rank with confidence."]}, "run_times": {"relaxation_and_ground_state": ["The learned potential PET-OMat, first guess at the structure, which DFT may not use (8 atoms): 9 s on 4 vCPUs (AMD EPYC).", "r²SCAN+rVV10 single point (8 atoms, 36 k-points, spin-polarised): 95 s on 4 vCPUs (Intel Xeon).", "r²SCAN+rVV10 single point, 19 runs (spin-polarised): from 33 s (8 atoms, 140 k-points, light settings) to 7.2 min (16 atoms, 75 k-points, light settings) on 16 vCPUs, summing to 62 min.", "r²SCAN+rVV10 single point, 2 runs (spin-polarised): 10 min (32 atoms, 42 k-points, light settings) and 13 min (16 atoms, 180 k-points) on 32 vCPUs.", "r²SCAN+rVV10 relaxation (8 atoms, 168 k-points, spin-polarised, 6 steps): 4.5 min on 16 vCPUs (Intel Xeon).", "r²SCAN+rVV10 single point, with its SCF unconverged (32 atoms, 42 k-points, spin-polarised, light settings): 7.8 min on 16 vCPUs (Intel Xeon).", "r²SCAN+rVV10 single point with band energies, with its SCF unconverged (16 atoms, 180 k-points, bands at 162 k-points, spin-polarised): 8.7 min on 16 vCPUs (Intel Xeon).", "r²SCAN+rVV10 single point with band energies (16 atoms, 180 k-points, bands at 162 k-points, spin-polarised): 4.5 min on 32 vCPUs (AMD EPYC).", "r²SCAN+rVV10 single point with density of states (16 atoms, 40 k-points, 320-point k-mesh for the density of states, spin-polarised): 13 min on 16 vCPUs (Intel Xeon).", "r²SCAN+rVV10+SOC single point with density of states (16 atoms, 40 k-points, 320-point k-mesh for the density of states): 59 min on 16 vCPUs (Intel Xeon).", "Together these used 56 vCPU-hours."]}}